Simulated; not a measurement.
{"formula": "YZr3Al8", "space_group": "R3m", "property": "relaxed structure and formation energy", "method": {"name": "r²SCAN", "program": "dft", "known_error": "On alloys and other crystals with few anions or none in our tests, it missed measured formation enthalpies by 0.05 eV per atom and volumes by 1.5% on average. Its competing phases and elements may have used any of our builds. Put on one zero, their energies agreed within 0.13 meV per atom in nine of ten, but about one magnetic run in fifty ended in another state."}, "notes": ["A learned potential took the relaxation's first steps, and DFT finished it. No distortion of lower symmetry was looked for, except any that an order of spins or orbitals brings, so the crystal may be unstable against one.", "The hull is built from a list of measured and predicted phases of these elements, in the same method. Most of those were relaxed by a learned potential and then loosely by DFT, which in a few left the potential's cell as it was.", "In our tests the cohesive energies of 22 transition metals missed by 0.4 eV per atom on average, and a compound carries its elements' errors in proportion.", "The states at the Fermi level are averaged over about 0.1 eV.", "A label such as Zr1 counts that element's sites, in the structure's order.", "The formation energy is relative to hcp Y (ferromagnetic in r²SCAN, unlike the real metal; the moments lower that metal by about 40 meV per Y atom), ω-Zr (lower in r²SCAN than its usual form) and fcc Al.", "Our list of phases has no other structure of this formula, so none was compared."], "caution": "Some of these results are doubtful; see the notes after them.", "structure": {"cell": {"a": 5.362, "c": 26.325}, "sites": [["Y", "3a", 0, 0, 0], ["Zr", "3a", 0, 0, 0.1264], ["Zr", "3a", 0, 0, 0.5005], ["Zr", "3a", 0, 0, 0.6232], ["Al", "3a", 0, 0, 0.3122], ["Al", "3a", 0, 0, 0.8128], ["Al", "9b", 0.1663, 0.8337, 0.3976], ["Al", "9b", 0.1676, 0.8324, 0.8945]], "relaxed_in": "r²SCAN", "before_relaxation": {"source": "a calculated one, made by putting other elements into a structure from the Materials Project or the Crystallography Open Database and relaxing it with the learned potential PET-OMat", "space_group": "R3m", "cell": {"a": 5.378, "c": 26.391}, "sites": [["Y", "3a", 0, 0, 0], ["Zr", "3a", 0, 0, 0.1263], ["Zr", "3a", 0, 0, 0.5005], ["Zr", "3a", 0, 0, 0.6229], ["Al", "3a", 0, 0, 0.3124], ["Al", "3a", 0, 0, 0.8128], ["Al", "9b", 0.1662, 0.8338, 0.3976], ["Al", "9b", 0.1673, 0.8327, 0.8946]]}}, "values": {"formation_energy_eV_per_atom": -0.578, "energy_above_hull_meV_per_atom": 22, "cohesive_energy_eV_per_atom": 4.74, "band_gap_eV": 0.0, "states_at_fermi_level_per_eV_per_atom": 0.4, "unenhanced_sommerfeld_coefficient_mJ_per_K2_per_mol_of_atoms": 0.95, "density_g_per_cm3": 4.4, "volume_Å3_per_atom": 18.21, "magnetic_order": "ferromagnetic", "kind_of_order_is_decided_in_this_method": false, "net_moment_μB_per_formula_unit": 0.43, "dimensions_of_bonding": 3, "is_polar": true, "nearest_neighbours_Å": {"Al–Al": 2.65, "Zr–Al": 3.08, "Y–Al": 3.15}, "neighbours": {"Y": "12 Al (3 at 3.15, 6 at 3.17 and 3 at 3.18 Å) and 4 Zr (3 at 3.30 and 1 at 3.33 Å)", "Zr1": "12 Al (3 at 3.08 and 9 at 3.14 Å), 3 Zr at 3.28 Å and 1 Y at 3.33 Å", "Zr2": "12 Al (9 at 3.12 and 3 at 3.14 Å) and 4 Zr (1 at 3.23 and 3 at 3.28 Å)", "Zr3": "12 Al (6 at 3.14, 3 at 3.15 and 3 at 3.23 Å), 1 Zr at 3.23 Å and 3 Y at 3.30 Å", "Al1": "6 Al (3 at 2.70 and 3 at 2.73 Å), 3 Y at 3.15 Å and 3 Zr at 3.15 Å [icosahedron]", "Al2": "6 Al (3 at 2.65 and 3 at 2.66 Å) and 6 Zr at 3.14 Å [icosahedron]", "Al3": "6 Al at 2.65 to 2.73 Å, 4 Zr (1 at 3.12, 2 at 3.14 and 1 at 3.23 Å) and 2 Y at 3.17 Å [icosahedron]", "Al4": "6 Al (1 at 2.66, 2 at 2.67 and 3 at 2.70 Å), 5 Zr (1 at 3.08, 2 at 3.12 and 2 at 3.14 Å) and 1 Y at 3.18 Å [icosahedron]"}, "lowest_mixture_of_other_formulas": [{"formula": "ZrAl2", "space_group": "P6_3/mmc", "share_of_atoms": 0.75, "formation_energy_eV_per_atom": -0.607, "structure_is_from": "the Materials Project"}, {"formula": "YAl2", "space_group": "Fd-3m", "share_of_atoms": 0.25, "formation_energy_eV_per_atom": -0.581, "structure_is_from": "the Materials Project"}], "energy_above_that_mixture_meV_per_atom": 22}, "notes_on_the_results": {"notes": ["The relaxed crystal is itself among the listed phases, one from Alexandria.", "The magnetic order is undecided, since the lowest states are too close to rank with confidence. DFT often gives a metal weak moments that the real one lacks, so this one's may not be real."]}, "run_times": {"relaxation_and_ground_state": ["The learned potential PET-MAD, first guess at the structure, which DFT may not use (12 atoms): 15 s on 4 vCPUs (Intel Xeon).", "r²SCAN single point, 5 runs (12 atoms): from 10 s (196 k-points, light settings) to 23 s (200 k-points, spin-polarised, light settings) on 4 vCPUs (AMD EPYC), summing to 83 s.", "r²SCAN single point, 4 runs (spin-polarised): from 17 s (24 atoms, 98 k-points, light settings) to 83 s (24 atoms, 100 k-points, light settings) on 16 vCPUs (AMD EPYC), summing to 3.2 min.", "r²SCAN relaxation (12 atoms, 196 k-points, spin-polarised, 5 steps): 19 s on 16 vCPUs (AMD EPYC).", "r²SCAN single point with band energies (12 atoms, 500 k-points, bands at 98 k-points, spin-polarised): 24 s on 16 vCPUs (AMD EPYC).", "Together these used 69 vCPU-minutes."]}}